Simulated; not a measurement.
{"formula": "Sr2MnMoO6", "space_group": "P2_1/c", "property": "surface energy and band edges", "of": {"face": "(1 0 -1)", "termination": "O, with O at 0.18 Å and O at 0.96 Å beneath it as cut"}, "method": {"name": "r²SCAN+U (U = 1.7 eV on Mn and 2.7 eV on Mo) on a slab, with HSE06 for the band edges that are marked so", "program": "dft", "known_error": "Magnets with a gap are untested, and on ten faces of other crystals ionisation energies were on average 0.8 eV too low in r²SCAN and 0.4 eV off in HSE06, and up to 1.7 and 1.1 too low. No slab in those tests had a U."}, "notes": ["The slab was started in the crystal's magnetic order, and no other was tried at the face.", "The band edges are the crystal's own, and leave out the face's states in the gap.", "The moments are sizes, for each element's outermost atoms, however deep those lie. Each is within a sphere whose radius is about 0.4 of its atom's shortest bond, so a change in that bond at the face changes the value by that alone.", "The cut parts a slightly buckled plane of atoms, and a face that ends in the whole plane can have very different values.", "The cut breaks 13.2 Sr–O (2.51 to 2.75 Å), 4.4 Mn–O (2.16 Å) and 4.4 Mo–O (1.92 Å) bonds per nm², besides 4.4 Sr–O (3.17 Å) contacts, for the two new faces together.", "With a U, the d or f electrons at a face may have several states, and no other was sought.", "The slab is bare and stoichiometric. A learned potential (PET-OMat) chose its cut and starting positions, from which r²SCAN+U relaxed it, with its middle held. A reconstruction may have been missed.", "The remaining notes are on the crystal's structure and ground state.", "In our tests on oxides of divalent Mn or Ni, the gap in r²SCAN with a U was mostly too narrow, by up to 1.8 eV.", "r²SCAN+U can choose the wrong magnetic order, or give one to a crystal that really has none."], "values": {"surface_energy_J_per_m2": 1.17, "ionisation_energy_eV": 5.14, "electron_affinity_eV": 3.8, "ionisation_energy_hse06_eV": 5.82, "electron_affinity_hse06_eV": 3.68, "gap_at_face_eV": 0.97, "filled_surface_states_above_valence_top_eV": 0.37, "tensile_surface_stress_averaged_over_directions_N_per_m": 0.7, "outer_atoms_move_out_from_slab_middle_A": {"O": -0.33}, "moment_within_spheres_of_topmost_atoms_μB": {"Mn": 3.8}, "their_moment_within_spheres_in_the_crystal_μB": {"Mn": 4.16}}, "structure": {"cell": {"a": 5.662, "b": 5.676, "c": 9.788, "beta": 125.23}, "sites": [["Sr", "4e", 0.2543, 0.0281, 0.7495], ["Mn", "2a", 0, 0, 0], ["Mo", "2d", 0.5, 0, 0.5], ["O", "4e", 0.2011, 0.0128, 0.2642], ["O", "4e", 0.2655, 0.7047, 0.0321], ["O", "4e", 0.3317, 0.2317, 0.034]], "relaxed_in": "r²SCAN+U (U = 1.7 eV on Mn and 2.7 eV on Mo)", "starting_structure": "a measured one from the Crystallography Open Database", "slab": {"atoms": 120, "thickness_A": 17.0, "surface_cell": {"a": 5.68, "b": 15.99, "gamma": 90.0}}}, "ground_state": {"method": "r²SCAN+U", "program": "dft", "energy_above_hull_meV_per_atom": 0, "magnetic_order": "antiferromagnetic"}, "notes_on_the_results": {"notes": ["Another cut of this face gives 1.0 J/m²."]}, "run_times": {"this_property": ["The learned potential PET-OMat, first guess at the structure, which DFT may not use (40 atoms): 12 s on 4 vCPUs (Intel Xeon).", "The learned potential PET-OMat, screening and relaxations of candidate slabs, 4 runs: from 78 s (at most 96 atoms, 1 face) to 9.6 min (at most 200 atoms, 9 faces) on 16 vCPUs, summing to 16 min.", "r²SCAN+U relaxation in a fixed cell, 8 runs (spin-polarised, cell with vacuum): from 2.2 min (80 atoms, 4 k-points, 7 steps) to 7.0 min (120 atoms, 6 k-points, 9 steps) on 16 vCPUs (AMD EPYC), summing to 32 min.", "r²SCAN+U single point, 17 runs (spin-polarised): from 21 s (40 atoms, 45 k-points) to 8.3 min (120 atoms, 15 k-points, cell with vacuum) on 16 vCPUs (AMD EPYC), summing to 40 min.", "r²SCAN+U single point with band energies, 5 runs (spin-polarised): from 17 s (40 atoms, 18 k-points, bands at 1 k-point) to 14 min (120 atoms, 15 k-points, bands at 22 k-points, cell with vacuum) on 16 vCPUs (AMD EPYC), summing to 41 min.", "HSE06 single point with band energies (40 atoms, 18 k-points, bands at 5 k-points, spin-polarised): 82 s on 32 vCPUs (AMD EPYC).", "HSE06 single point, 4 runs (80 atoms, spin-polarised, cell with vacuum): from 41 min (3 k-points) to 97 min (4 k-points) on 32 vCPUs (AMD EPYC), summing to 4.7 h.", "Together these used 185 vCPU-hours.", "These runs were for 4 cuts of its faces together."]}}